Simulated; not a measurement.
{"formula": "BaHfSe3", "space_group": "C2/c", "property": "Bader charges", "method": {"name": "r²SCAN+rVV10, with Bader's analysis of the density", "program": "our DFT code", "known_error": "In our tests on over 100 crystals, our DFT code's and VASP's mean charges of an element differed by 0.01 e in the median, and by about 0.3 e at most, in perchlorates, where our DFT code's match a calculation with all the electrons."}, "notes": ["A Bader charge is not an oxidation state: in a salt it's usually smaller, and in an alloy it also counts how the atoms share the space.", "Our own script averages the atoms' charges, and gives any maximum of the density on a bond between two like atoms of a non-metal or metalloid to those atoms.", "The values leave out spin–orbit coupling.", "The remaining notes are on the crystal's structure and ground state.", "The ground state's two gaps alone don't show whether spin–orbit coupling has inverted the bands.", "With spin–orbit coupling a gap in r²SCAN+rVV10 is usually too narrow, unless the bands are inverted, so it needn't be nearer the real one than the gap without."], "caution": "The crystal's structure or ground state is in some doubt; see the notes after the results.", "structure": {"cell": {"a": 7.156, "b": 12.408, "c": 6.467, "beta": 100.46}, "sites": [["Ba", "4e", 0, 0.3238, 0.25], ["Hf", "4a", 0, 0, 0], ["Se", "4e", 0, 0.8285, 0.25], ["Se", "8f", 0.2388, 0.4167, 0.6973]], "relaxed_in": "r²SCAN+rVV10", "starting_structure": "a calculated one from the Alexandria database"}, "values": {"mean_charges_e": {"Ba": 1.53, "Hf": 2.05, "Se": -1.19}, "mean_basin_volumes_Å3": {"Ba": 28.3, "Hf": 12.9, "Se": 33.3}}, "ground_state": {"method": "r²SCAN+rVV10", "program": "our DFT code", "energy_above_hull_meV_per_atom": 44, "magnetic_order": "none"}, "notes_on_the_results": {"notes": ["The remaining notes are on the crystal's structure and ground state.", "The crystal lies 44 meV per atom above another structure of this formula, one from our own calculations in space group Pnma.", "In r²SCAN+rVV10, a gap as narrow as this crystal's is often half the real one, or less."]}, "run_times": {"this_property": ["Our DFT code, r²SCAN+rVV10 single point with Bader charges (10 atoms, 135 k-points): 42 s on 4 vCPUs (AMD EPYC)."]}}